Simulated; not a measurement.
{"material": "amorphous SiO₂/largely crystalline HfO₂ with an oxide layer of 75% Nb and 25% Ta", "family": "dipole layers between amorphous silica and largely crystalline hafnia", "design": {"dopant": "Ta", "codopant": "Nb", "share": 75}, "added_cations_1e14_per_cm2": {"Nb": 5.44, "Ta": 1.81}, "method": "Learned potentials made this structure. NEP89 quenched the two films, and PET-MAD relaxed them, and then, with every mass set to 25 u, melted the middle of the stack at 5000 K, held it at 3200 K for 4.5 ps, cooled it to 1400 K in 9 ps and then to 100 K, and relaxed it. r²SCAN at 500 eV (PAW, Γ point, dipole correction) then relaxed it for up to 12 steps, towards 0.12 eV/Å. Atoms tagged 0 stayed where the potentials put them, and those tagged 2 moved as one body. The undoped stacks' and crystalline oxides' values were calculated beforehand in the DFT code, with the same PAW files. A threshold shift is the vacuum step of a blank, which is the same stack with a layer of HfO₂, less this stack's.", "check_against_measurements": "This method missed its check: for six elements, differences between mean shifts were 0.32 V off, where 0.25 was allowed and predicting no change gives 0.44. That supports a large change's direction, and not its size. The other quantities are unchecked. No measured shift was compared for Nb.", "limits": "There is no silicon channel, gate metal or fixed charge, and the layer was put at the interface by hand. The potentials have no explicit long-range electrostatics. PET-MAD's energies favour large dipoles more than r²SCAN's do, so it probably exaggerates differences between layers. The slab's free faces can set its gap. The melt's height is fixed by an assumed volume for each oxide, which the added thickness mostly repeats.", "note": "This is one small glass. Its step scatters from glass to glass by 0.6 to 1.2 V, depending on the layer, so only the mean of many is a prediction. A state's shares are as the DFT code divides it among the atoms, and another division would give other shares.", "zero_of_the_shifts": "The blank only adds HfO₂ to HfO₂, which should shift nothing, yet its vacuum step lies 0.26 ± 0.05 V from that of the stack with no layer, for an unknown cause. So the zero of these shifts is unsure by about that much, and those from the blank were mostly more negative than the measured ones.", "threshold_shift_of_all_cells_V": {"mean": -0.292, "standard_error": 0.065, "cells": 128, "mean_from_the_stack_with_no_layer": -0.027}, "r2SCAN": {"vacuum_step_hafnia_less_silica_eV": -1.75, "slab_gap_eV": 3.443, "highest_filled_state_shares": {"O": 0.95, "Si": 0.02, "Hf": 0.0, "Ta": 0.03, "Nb": 0.0}, "lowest_empty_state_shares": {"O": 0.33, "Si": 0.02, "Hf": 0.01, "Ta": 0.0, "Nb": 0.64}, "threshold_shift_V": 0.143, "largest_force_left_eV_per_angstrom": 0.102, "dopants": {"Nb": {"effective_coordination_number": 4.76, "oxygen_bond_angstrom": 1.924, "share_of_its_oxygens_on_Si": 0.26, "share_of_its_oxygens_on_Hf": 0.67}, "Ta": {"effective_coordination_number": 4.13, "oxygen_bond_angstrom": 1.882, "share_of_its_oxygens_on_Si": 0.56, "share_of_its_oxygens_on_Hf": 0.11}}, "Si_O_Si_bridges": 41, "oxygens_on_one_Si": 14, "O_O_bonds": 0}, "structure_from_the_learned_potentials": {"cell_angstrom": [10.5, 10.5, 30.0], "elements": "O O O Si O Si O Si O O O Si Si O Si O Si O O Si O O O Si Si O O O Si Si O Si O Si O Si O Si O Si O O Si O Si O O O O Si O O O O O O O O O O Si O Si O Si O O O O O Si O Hf Hf O Hf O O O O O O Hf O Hf Hf O Hf O Hf O O O O O Hf Hf Hf O O Hf O Hf O O O O Hf Hf O O O Hf O O O Hf O O Hf O O O Hf O O O O O O Hf O Hf O O O Hf O O Hf O O Hf O Ta O O O O O O O O Ta Nb Nb Nb O O O O Nb O O O O O O Nb O O Nb", "tags": "1110100110100011111010010000001110010101011001001011010100111100100011102221121221221211112211121112121211212121221211222122212121112122121212211111111111111111111111111111", "positions_angstrom": [[2.559, 5.917, 10.045], [4.125, 8.894, 11.741], [4.674, 0.184, 9.904], [3.048, 6.274, 8.566], [4.219, 4.81, 11.78], [3.704, 4.766, 6.101], [3.866, 1.414, 7.611], [5.292, 9.55, 10.878], [0.153, 7.427, 11.815], [5.513, 8.206, 5.486], [6.81, 5.698, 12.164], [8.765, 9.824, 6.419], [5.03, 0.634, 8.428], [2.208, 0.648, 5.662], [1.863, 9.112, 15.353], [6.139, 8.417, 10.042], [5.628, 7.204, 9.11], [8.516, 8.818, 11.702], [8.287, 1.71, 10.009], [8.962, 6.721, 6.61], [8.209, 10.359, 13.766], [8.94, 5.704, 7.89], [10.147, 10.12, 5.574], [2.735, 4.771, 11.152], [7.987, 1.631, 8.405], [7.657, 6.452, 5.639], [0.04, 3.918, 9.047], [5.44, 9.821, 7.536], [5.764, 9.775, 5.929], [8.961, 4.293, 8.686], [2.455, 8.852, 13.894], [7.413, 9.431, 12.684], [0.847, 1.395, 9.229], [3.611, 1.467, 6.011], [2.461, 5.691, 5.498], [7.11, 6.613, 13.458], [8.666, 0.412, 7.608], [7.716, 2.948, 10.909], [1.766, 6.825, 7.744], [0.961, 10.259, 9.238], [6.324, 6.992, 7.683], [8.273, 4.307, 10.147], [9.822, 2.887, 12.742], [6.371, 1.542, 8.478], [6.106, 6.777, 6.078], [0.358, 9.946, 12.451], [8.414, 3.063, 7.756], [5.112, 5.533, 5.675], [2.106, 9.82, 10.263], [1.471, 6.856, 6.136], [5.721, 5.764, 9.85], [10.175, 9.456, 9.881], [4.819, 0.511, 5.334], [1.74, 5.202, 12.379], [8.879, 8.308, 7.015], [6.155, 3.35, 11.025], [3.632, 4.993, 7.721], [3.628, 3.132, 5.688], [3.783, 5.595, 16.332], [0.131, 2.676, 11.396], [10.085, 8.939, 11.417], [6.356, 10.303, 11.858], [1.202, 9.896, 6.081], [1.726, 8.403, 5.601], [5.733, 4.914, 11.223], [1.096, 9.805, 7.685], [4.09, 7.516, 8.764], [7.354, 10.024, 5.602], [8.257, 2.656, 12.401], [2.32, 3.401, 10.382], [0.849, 2.833, 9.963], [10.402, 6.494, 5.868], [4.106, 9.429, 24.232], [9.363, 9.424, 24.244], [5.253, 0.676, 24.666], [3.41, 2.523, 20.556], [7.328, 6.341, 18.905], [0.327, 2.424, 22.847], [2.683, 3.136, 18.762], [5.579, 5.928, 22.847], [5.249, 4.178, 24.661], [5.572, 7.527, 17.267], [4.102, 5.925, 24.231], [8.109, 2.424, 22.661], [2.795, 9.632, 20.488], [1.444, 0.676, 23.129], [6.655, 8.169, 13.351], [0.527, 7.412, 19.31], [2.372, 8.004, 16.403], [0.202, 0.715, 19.416], [0.33, 9.425, 22.849], [8.104, 5.927, 22.66], [9.377, 0.622, 20.97], [6.067, 4.284, 17.313], [4.172, 2.39, 16.404], [1.439, 7.674, 23.125], [9.286, 7.396, 15.884], [0.815, 3.918, 18.82], [6.961, 7.694, 21.014], [2.813, 0.68, 24.605], [2.634, 1.447, 17.257], [0.006, 7.67, 24.659], [3.095, 5.642, 20.618], [5.249, 7.676, 24.662], [0.03, 7.2, 17.409], [0.765, 1.883, 17.87], [8.067, 0.676, 24.622], [8.346, 5.96, 20.538], [4.104, 2.425, 24.234], [1.641, 0.835, 20.942], [2.852, 5.922, 22.642], [1.686, 4.137, 20.879], [1.44, 4.174, 23.127], [2.858, 9.436, 22.644], [4.628, 6.412, 19.639], [5.584, 9.428, 22.852], [8.13, 2.311, 20.49], [7.442, 4.169, 20.912], [2.81, 4.177, 24.6], [9.361, 2.421, 24.244], [0.324, 5.923, 22.844], [7.882, 6.081, 16.373], [8.064, 7.676, 24.617], [6.694, 4.176, 23.143], [0.006, 4.172, 24.662], [7.036, 1.703, 16.093], [2.857, 2.423, 22.643], [4.224, 0.666, 21.029], [2.81, 7.678, 24.594], [6.842, 0.592, 20.983], [8.31, 9.452, 20.54], [4.616, 9.004, 19.831], [9.358, 5.922, 24.243], [1.016, 4.541, 16.883], [8.063, 4.175, 24.617], [8.113, 9.433, 22.661], [7.76, 0.036, 17.274], [0.01, 0.673, 24.664], [2.002, 7.587, 20.917], [6.699, 0.677, 23.146], [9.508, 7.817, 20.569], [5.583, 2.426, 22.853], [6.694, 7.677, 23.144], [9.904, 2.757, 19.733], [2.485, 9.837, 12.197], [2.063, 6.008, 18.732], [5.086, 2.237, 19.24], [7.449, 1.691, 18.682], [0.76, 6.397, 14.892], [9.876, 4.42, 13.243], [6.927, 9.393, 19.008], [4.318, 4.17, 21.052], [10.083, 5.498, 19.63], [6.036, 5.913, 16.408], [5.829, 2.392, 17.246], [2.092, 6.083, 16.699], [0.259, 6.054, 13.151], [10.39, 1.906, 13.886], [1.996, 0.142, 15.862], [8.726, 6.709, 13.868], [8.094, 8.872, 16.23], [5.917, 7.575, 19.16], [9.412, 0.751, 16.176], [3.234, 0.362, 18.75], [1.174, 9.362, 19.255], [0.179, 9.002, 15.112], [9.241, 10.036, 18.677], [2.928, 0.956, 12.586], [5.446, 0.344, 19.506], [5.599, 0.298, 17.552], [6.058, 5.966, 14.532], [9.86, 0.22, 14.55]]}, "structure_after_r2SCAN": {"cell_angstrom": [10.5, 10.5, 30.0], "elements": "O O O Si O Si O Si O O O Si Si O Si O Si O O Si O O O Si Si O O O Si Si O Si O Si O Si O Si O Si O O Si O Si O O O O Si O O O O O O O O O O Si O Si O Si O O O O O Si O Hf Hf O Hf O O O O O O Hf O Hf Hf O Hf O Hf O O O O O Hf Hf Hf O O Hf O Hf O O O O Hf Hf O O O Hf O O O Hf O O Hf O O O Hf O O O O O O Hf O Hf O O O Hf O O Hf O O Hf O Ta O O O O O O O O Ta Nb Nb Nb O O O O Nb O O O O O O Nb O O Nb", "tags": "1110100110100011111010010000001110010101011001001011010100111100100011102221121221221211112211121112121211212121221211222122212121112122121212211111111111111111111111111111", "positions_angstrom": [[2.55, 5.895, 10.039], [4.071, 8.914, 11.76], [4.655, 0.187, 9.903], [3.048, 6.274, 8.566], [4.178, 4.758, 11.77], [3.704, 4.766, 6.101], [3.866, 1.414, 7.611], [5.246, 9.552, 10.89], [0.054, 7.352, 11.841], [5.513, 8.206, 5.486], [6.736, 5.6, 12.237], [8.765, 9.824, 6.419], [5.03, 0.634, 8.428], [2.208, 0.648, 5.662], [1.738, 8.98, 15.384], [6.104, 8.423, 10.059], [5.628, 7.203, 9.116], [8.457, 8.806, 11.684], [8.286, 1.703, 10.006], [8.962, 6.721, 6.61], [8.142, 10.24, 13.822], [8.94, 5.704, 7.89], [10.147, 10.12, 5.574], [2.695, 4.744, 11.145], [7.987, 1.631, 8.405], [7.657, 6.452, 5.639], [0.04, 3.918, 9.047], [5.44, 9.821, 7.536], [5.764, 9.775, 5.929], [8.961, 4.293, 8.686], [2.367, 8.793, 13.926], [7.35, 9.371, 12.687], [0.765, 1.375, 9.225], [3.611, 1.467, 6.011], [2.461, 5.691, 5.498], [7.022, 6.546, 13.506], [8.666, 0.412, 7.608], [7.692, 2.938, 10.893], [1.766, 6.825, 7.744], [0.93, 10.241, 9.245], [6.324, 6.992, 7.683], [8.274, 4.3, 10.153], [9.764, 2.807, 12.759], [6.371, 1.542, 8.478], [6.106, 6.777, 6.078], [0.304, 9.871, 12.464], [8.414, 3.063, 7.756], [5.112, 5.533, 5.675], [2.077, 9.87, 10.298], [1.471, 6.856, 6.136], [5.717, 5.773, 9.876], [10.177, 9.378, 9.882], [4.819, 0.511, 5.334], [1.704, 5.178, 12.382], [8.879, 8.308, 7.015], [6.128, 3.327, 10.972], [3.632, 4.993, 7.721], [3.628, 3.132, 5.688], [3.64, 5.47, 16.477], [0.091, 2.625, 11.417], [10.032, 8.873, 11.422], [6.308, 10.287, 11.889], [1.202, 9.896, 6.081], [1.726, 8.403, 5.601], [5.692, 4.879, 11.22], [1.096, 9.805, 7.685], [4.09, 7.516, 8.764], [7.354, 10.024, 5.602], [8.197, 2.627, 12.395], [2.271, 3.367, 10.398], [0.799, 2.805, 9.975], [10.402, 6.494, 5.868], [3.884, 9.252, 24.328], [9.141, 9.247, 24.34], [5.031, 0.499, 24.762], [3.196, 2.345, 20.654], [7.077, 6.106, 18.996], [0.105, 2.247, 22.944], [2.463, 2.964, 18.867], [5.357, 5.751, 22.943], [5.027, 4.002, 24.757], [5.466, 7.385, 17.355], [3.88, 5.748, 24.327], [7.887, 2.247, 22.757], [2.596, 9.464, 20.588], [1.222, 0.499, 23.226], [6.581, 8.095, 13.315], [0.33, 7.25, 19.41], [2.244, 7.862, 16.426], [-0.011, 0.549, 19.513], [0.108, 9.248, 22.945], [7.882, 5.75, 22.756], [9.168, 0.453, 21.069], [5.968, 4.088, 17.298], [3.995, 2.224, 16.531], [1.217, 7.498, 23.222], [9.207, 7.247, 15.926], [0.594, 3.76, 18.887], [6.735, 7.514, 21.094], [2.591, 0.503, 24.701], [2.445, 1.296, 17.355], [-0.216, 7.493, 24.755], [2.875, 5.464, 20.718], [5.027, 7.499, 24.759], [-0.077, 7.087, 17.48], [0.567, 1.705, 17.965], [7.845, 0.499, 24.719], [8.126, 5.785, 20.615], [3.882, 2.248, 24.33], [1.432, 0.669, 21.035], [2.63, 5.745, 22.738], [1.462, 3.97, 20.967], [1.218, 3.997, 23.223], [2.636, 9.26, 22.74], [4.399, 6.231, 19.71], [5.362, 9.252, 22.948], [7.912, 2.13, 20.581], [7.247, 3.989, 21.01], [2.587, 4.0, 24.696], [9.139, 2.244, 24.34], [0.102, 5.746, 22.94], [7.838, 5.915, 16.488], [7.842, 7.499, 24.713], [6.472, 3.999, 23.239], [-0.216, 3.996, 24.758], [6.845, 1.465, 16.176], [2.634, 2.246, 22.739], [4.012, 0.491, 21.119], [2.588, 7.501, 24.691], [6.622, 0.412, 21.076], [8.095, 9.287, 20.636], [4.402, 8.828, 19.912], [9.136, 5.745, 24.339], [0.854, 4.4, 16.966], [7.841, 3.998, 24.713], [7.891, 9.256, 22.757], [7.571, -0.177, 17.334], [-0.212, 0.496, 24.76], [1.784, 7.414, 21.023], [6.476, 0.5, 23.242], [9.285, 7.644, 20.649], [5.361, 2.249, 22.949], [6.472, 7.5, 23.24], [9.665, 2.585, 19.798], [2.42, 9.831, 12.243], [1.859, 5.851, 18.846], [4.887, 2.072, 19.322], [7.208, 1.48, 18.772], [0.671, 6.265, 14.94], [9.845, 4.339, 13.275], [6.724, 9.209, 19.1], [4.098, 3.994, 21.157], [9.857, 5.338, 19.694], [6.0, 5.783, 16.505], [5.667, 2.216, 17.329], [1.947, 5.947, 16.797], [0.21, 5.976, 13.174], [10.267, 1.809, 13.92], [1.809, 0.011, 15.928], [8.627, 6.622, 13.931], [7.972, 8.685, 16.295], [5.694, 7.398, 19.262], [9.241, 0.595, 16.244], [3.044, 0.202, 18.838], [0.977, 9.199, 19.359], [0.059, 8.864, 15.138], [9.035, 9.871, 18.769], [2.829, 0.939, 12.697], [5.242, 0.178, 19.559], [5.386, 0.09, 17.628], [5.996, 5.95, 14.638], [9.772, 0.126, 14.627]]}, "run_times": ["melt and quench of 2 cells with the learned potential PET-MAD, 64 runs (172 atoms): 2,526 to 6,703 s each on 4 vCPUs (AMD EPYC, Intel Xeon).", "r²SCAN relaxation, 128 runs (172 atoms): 105 to 1,336 s each on 16 vCPUs (AMD EPYC, Intel Xeon).", "HSE06 single point, 4 runs (172 atoms): 536 to 884 s each on 16 vCPUs (AMD EPYC)."]}